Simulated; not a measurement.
{"formula": "Cr3RhN", "space_group": "Pm-3m", "property": "shifts of the vibrations at Γ with pressure", "method": {"name": "harmonic modes at Γ, from force constants by displacements in r²SCAN, in cells with 2% less and more volume, with the shape and atoms relaxed, in the same magnetic order", "program": "The DFT code, with our own scripts for the modes and their slopes", "known_error": "In our only test on a metal, Sb, the slope was nearly twice the measured one, while in 14 insulators without moments, half of 62 measured slopes, all under 10 cm⁻¹ per GPa, were met within 0.4."}, "notes": ["A Grüneisen parameter is −d ln ν/d ln V, and a slope is that times the frequency over the bulk modulus, both at zero pressure and 0 K.", "In our tests, two codes' Grüneisen parameters differed by up to 0.15 for lines above 170 cm⁻¹, and mostly by up to 0.4 for those from 90 to 150, and none under 90 was compared. For a line near 90 cm⁻¹ that pressure softens fast, they were −5.9 and −4.4.", "In our tests on 20 non-magnetic metals in r²SCAN, 1.5 times the k-points along each axis changed the highest line's Grüneisen parameter by 3% or less in 18, and by 10 and 14% in the other two.", "The magnetic order lowers the symmetry, and so splits some lines. Their means are given.", "The k-points can move a metal's low modes far: in our tests a denser mesh raised one by half in one metal, and made a large imaginary one real in another.", "The remaining notes are on the crystal's structure and ground state.", "A non-collinear magnetic order, of which none was calculated, may be lower.", "r²SCAN can give a metal moments that are too large, or that the real one lacks, and can choose the wrong order.", "r²SCAN puts the magnetic metals Cr, Fe and Co too low in energy beside many of their compounds, so this crystal's energy above the hull may be too high."], "caution": "Some of these results are doubtful; see the notes after them.", "structure": {"cell": {"a": 3.927}, "sites": [["Cr", "3c", 0, 0.5, 0.5], ["Rh", "1a", 0, 0, 0], ["N", "1b", 0.5, 0.5, 0.5]], "relaxed_in": "r²SCAN", "starting_structure": "a calculated one from the Materials Project"}, "values": {"highest_mode_slope_cm-1_per_GPa": 6.1, "highest_mode_gruneisen_parameter": 1.54, "least_gruneisen_parameter_of_modes_from_50_cm-1": 0.48, "modes": [{"frequency_cm-1": 155, "symmetry": "T2u", "allowed_in": "neither Raman nor infrared", "gruneisen_parameter": 1.4, "slope_cm-1_per_GPa": 1.3, "kinetic_energy_and_motion": "Cr 100%"}, {"frequency_cm-1": 160, "symmetry": "T1u", "allowed_in": "infrared", "gruneisen_parameter": 2.1, "slope_cm-1_per_GPa": 2.1, "kinetic_energy_and_motion": "Rh 62%, Cr 35%"}, {"frequency_cm-1": 251, "symmetry": "T1u", "allowed_in": "infrared", "gruneisen_parameter": 0.48, "slope_cm-1_per_GPa": 0.7, "kinetic_energy_and_motion": "Cr 88%"}, {"frequency_cm-1": 649, "symmetry": "T1u", "allowed_in": "infrared", "gruneisen_parameter": 1.54, "slope_cm-1_per_GPa": 6.1, "kinetic_energy_and_motion": "N 79%, Cr 21%; stretches Cr–N"}], "bulk_modulus_GPa": 163}, "ground_state": {"method": "r²SCAN", "program": "dft", "energy_above_hull_meV_per_atom": 69, "magnetic_order": "antiferromagnetic"}, "notes_on_the_results": {"notes": ["In frozen waves, with the same functional and other k-points, the mode nearest to the one at 155 cm⁻¹ lies at 144, so that frequency is doubtful.", "In frozen waves, with the same functional and other k-points, the mode nearest to the one at 160 cm⁻¹ lies at 171, so that frequency is doubtful.", "In frozen waves, with the same functional and other k-points, the mode nearest to the one at 649 cm⁻¹ lies at 675, so that frequency is doubtful.", "If it's really a metal, free electrons largely hide the infrared lines.", "A separate calculation of its harmonic spectrum, by frozen waves, found no imaginary mode at its own wavevectors.", "The remaining notes are on the crystal's structure and ground state.", "In its magnetic order, a distortion strains the crystal by up to 2.6%, which is averaged out in the structure that is given."]}, "run_times": {"this_property": ["r²SCAN relaxation in a fixed cell, 7 runs (10 atoms, 9×9×9 k-mesh, spin-polarised, 1 step): 9 to 11 s each on 16 vCPUs, summing to 70 s.", "r²SCAN finite-difference Γ-point phonons with their ground state, 3 runs (10 atoms, 9×9×9 k-mesh, spin-polarised): 3.8 to 11 min each on 16 vCPUs, summing to 20 min.", "Together these used 5.5 vCPU-hours."]}}